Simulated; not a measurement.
{"formula": "Y2Ni3AuSn4", "space_group": "P-4m2", "property": "optical response and colour of a metal", "method": {"name": "r²SCAN", "program": "dft", "known_error": "In our tests on 21 metals, its reflectance near 633 nm missed the measured one by 4 percentage points in the median, but by 19 to 28 in copper, TiN and AuAl₂, and in an earlier test by 38 in VN."}, "notes": ["The spectrum is that of independent particles, without local fields or spin–orbit coupling. The free electrons' damping isn't calculated, but taken as 0.1 eV. The transitions between bands are smeared by 0.1 eV, and their lifetimes, which would smooth peaks and dips, are left out.", "A reflectance is a flat surface's at normal incidence, and the colour is that of its mirror reflection in daylight. They and ε are means over polarisations. The film is free-standing and has that mean ε, and the sunlight is AM1.5G. The sphere is far smaller than the wavelength, and a value for a range is a mean over photon energy.", "The lowest plasmon is taken as the first energy at which ε₁ rises through zero with an ε₂ under 2, or under 5 if that zero is sharp. The strongest peak of energy loss can lie far higher. Over 8 eV ε₁ often grazes zero, so the plasmon can be many eV wide, and another zero could have counted. Its energy hasn't been tested against measurement."], "values": {"unscreened_plasma_energy_of_free_electrons_eV": 4.84, "least_unscreened_plasma_energy_over_polarisations_eV": 4.5, "polarisation_of_plasmon_and_onset": "across c", "lowest_plasmon_eV": 14.41, "interband_onset_eV": null, "reflectance_percent": {"450 nm": 45, "550 nm": 47, "633 nm": 45, "650 nm": 46}, "permittivity_at_633_nm": {"ε1": 1.5, "ε2": 14}, "interband_ε2": {"0.5 eV": 34, "0.75 eV": 34, "1 eV": 26, "1.25 eV": 17, "1.5 eV": 16, "2 eV": 14, "3 eV": 12, "5 eV": 8.9}, "colour_CIELAB": {"L*": 74, "a*": -1, "b*": 2, "C*": 3}, "sunlight_absorbed_by_an_opaque_piece_percent": 44, "daylight_through_a_10_nm_film_percent": 31, "width_of_hyperbolic_range_eV": 0.0, "absorption_of_a_small_sphere_in_water_um2_per_um3": {"400 to 700 nm": 17, "700 to 1350 nm": 7.4}, "mean_interband_ε2_from_800_to_2500_nm": 26}, "structure": {"cell": {"a": 4.384, "c": 10.398}, "sites": [["Y", "2g", 0, 0.5, 0.2486], ["Ni", "1a", 0, 0, 0], ["Ni", "2g", 0, 0.5, 0.622], ["Au", "1b", 0.5, 0.5, 0], ["Sn", "1c", 0.5, 0.5, 0.5], ["Sn", "1d", 0, 0, 0.5], ["Sn", "2g", 0, 0.5, 0.8562]], "relaxed_in": "r²SCAN", "starting_structure": "a guess, made by putting other elements into a known structure and scaling its cell"}, "ground_state": {"method": "r²SCAN", "program": "dft", "energy_above_hull_meV_per_atom": 94, "magnetic_order": "none"}, "notes_on_the_results": {"notes": ["The free electrons' plasma energy is 4.84 eV (5.0 across c and 4.5 along c). The plasmon is given for light polarised across c, where the crystal conducts best. That polarisation's ε₁ first rises through zero at 1.44 eV, but with an ε₂ of 18 that is too damped to count as a plasmon. The lowest zero that is sharp, or has little loss, is the plasmon at 14.41 eV.", "For light polarised across c, the ε₂ of the transitions between bands is already over 1 at 0.3 eV, the lowest energy that is looked at, so no onset is given. A clear window, in which it stays under 1 just above the plasmon, is looked for only where the plasmon lies under 5 eV.", "At 633 nm, depending on the polarisation, it reflects 47% across c and 41% along c, a contrast of 7 points by the unrounded values.", "The absorption of a small sphere of it in water has no strong, clear peak between 0.5 and 5 eV, but rises to 57 μm² per μm³ by 5 eV. The sphere's plasmon needs ε₁ near −3.5 and a small ε₂.", "From 3.54 eV to 4.15 eV, ε₁ is negative for one polarisation and positive for another, and that is the widest of several such stretches. But to count as hyperbolic it has to be larger in size than ε₂ in both, and no such range is 0.05 eV wide. Within that stretch it comes nearest at 3.90 eV, where ε is 1.7 + 12i across c and −1.6 + 11i along c."]}, "run_times": {"this_property": ["r²SCAN single point with independent-particle optics (10 atoms, 294 k-points, 147-point k-mesh for the optics, 161 bands, k·p interpolation between the k-points): 2.5 min on 4 vCPUs (Intel Xeon)."]}}